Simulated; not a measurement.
{"formula": "SrIr", "space_group": "Cmcm", "property": "surface energy and work function", "of": {"face": "(0 1 0)", "termination": "Sr, with Ir at 1.11 Å beneath it as cut"}, "method": {"name": "r²SCAN on a slab", "program": "dft", "known_error": "In our r²SCAN tests, work functions were 0.2 eV too low on average and up to 0.7 (37 faces of 16 crystals), and five elements' mean surface energies within 21% of measurement; compounds' are untested."}, "notes": ["The surface stress is rough: in our test on one face of a metal, it went from 0.8 to 1.9 N/m with the mesh and the thickness.", "The cut breaks 18.4 Sr–Sr (3.93 Å) and 9.2 Sr–Ir (3.25 Å) bonds per nm², for the two new faces together.", "The slab is bare and stoichiometric. A learned potential (PET-OMat) chose its cut and starting positions, from which r²SCAN relaxed it. A reconstruction may have been missed, and no other thickness was tried.", "The values leave out spin–orbit coupling."], "caution": "Some of these results are doubtful; see the notes after them.", "structure": {"cell": {"a": 4.799, "b": 10.291, "c": 4.523}, "sites": [["Sr", "4c", 0, 0.1462, 0.25], ["Ir", "4c", 0, 0.4618, 0.25]], "relaxed_in": "r²SCAN", "starting_structure": "a calculated one, made by putting other elements into a structure from the Materials Project or the Crystallography Open Database and relaxing it with the learned potential PET-OMat", "slab": {"atoms": 12, "thickness_A": 15.4, "surface_cell": {"a": 4.52, "b": 4.8, "gamma": 90.0}}}, "values": {"surface_energy_J_per_m2": 0.52, "work_function_eV": 2.44, "tensile_surface_stress_averaged_over_directions_N_per_m": 1.4, "outer_atoms_move_out_from_slab_middle_A": {"Sr": 0.0}}, "ground_state": {"method": "r²SCAN", "program": "dft", "energy_above_hull_meV_per_atom": 27, "magnetic_order": "none"}, "notes_on_the_results": {"notes": ["The final run, on a finer mesh than the relaxation's, leaves forces of up to 0.11 eV/Å, so the moves are rough.", "The remaining notes are on the crystal's structure and ground state.", "The crystal lies 27 meV per atom above another structure of this formula, one built by analogy with a form of CaIr, in space group P6_3/mmc."]}, "run_times": {"this_property": ["The learned potential PET-OMat, first guess at the structure, which DFT may not use (4 atoms): 10 s on 4 vCPUs (AMD EPYC).", "The learned potential PET-OMat, screening and relaxations of candidate slabs, 3 runs (at most 112 atoms): from 21 s (1 face) to 61 s (13 faces) on 16 vCPUs, summing to 1.7 min.", "r²SCAN relaxation in a fixed cell (12 atoms, 64 k-points, cell with vacuum, 4 steps): 38 s on 4 vCPUs (Intel Xeon 6975P-C).", "r²SCAN relaxation in a fixed cell, 2 runs (cell with vacuum): 25 s (12 atoms, 64 k-points, 5 steps) and 46 s (16 atoms, 56 k-points, 4 steps) on 16 vCPUs (Intel Xeon).", "r²SCAN single point, 4 runs: from 25 s (4 atoms, 1,872 k-points) to 47 s (4 atoms, 1,800 k-points) on 4 vCPUs, summing to 2.2 min.", "r²SCAN single point, 2 runs (cell with vacuum): 22 s (12 atoms, 144 k-points) and 66 s (16 atoms, 120 k-points) on 16 vCPUs (Intel Xeon).", "Together these used 82 vCPU-minutes.", "These runs were for 3 cuts of its faces together."]}}